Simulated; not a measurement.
{"material": "amorphous SiO₂/largely crystalline HfO₂ with an oxide layer of 50% La and 50% U", "family": "dipole layers between amorphous silica and largely crystalline hafnia", "design": {"dopant": "U", "codopant": "La", "share": 50}, "added_cations_1e14_per_cm2": {"La": 3.63, "U": 3.63}, "method": "Learned potentials made this structure. NEP89 quenched the two films, and PET-MAD relaxed them, and then, with every mass set to 25 u, melted the middle of the stack at 5000 K, held it at 3200 K for 4.5 ps, cooled it to 1400 K in 9 ps and then to 100 K, and relaxed it. r²SCAN at 500 eV (PAW, Γ point, dipole correction) then relaxed it for up to 12 steps, towards 0.12 eV/Å. Atoms tagged 0 stayed where the potentials put them, and those tagged 2 moved as one body. The undoped stacks' and crystalline oxides' values were calculated beforehand in the DFT code, with the same PAW files. A threshold shift is the vacuum step of a blank, which is the same stack with a layer of HfO₂, less this stack's.", "check_against_measurements": "This method missed its check: for six elements, differences between mean shifts were 0.32 V off, where 0.25 was allowed and predicting no change gives 0.44. That supports a large change's direction, and not its size. The other quantities are unchecked. No measured shift was compared for U.", "limits": "There is no silicon channel, gate metal or fixed charge, and the layer was put at the interface by hand. The potentials have no explicit long-range electrostatics. PET-MAD's energies favour large dipoles more than r²SCAN's do, so it probably exaggerates differences between layers. The slab's free faces can set its gap. The melt's height is fixed by an assumed volume for each oxide, which the added thickness mostly repeats.", "note": "This is one small glass. Its step scatters from glass to glass by 0.6 to 1.2 V, depending on the layer, so only the mean of many is a prediction. A state's shares are as the DFT code divides it among the atoms, and another division would give other shares.", "zero_of_the_shifts": "The blank only adds HfO₂ to HfO₂, which should shift nothing, yet its vacuum step lies 0.26 ± 0.05 V from that of the stack with no layer, for an unknown cause. So the zero of these shifts is unsure by about that much, and those from the blank were mostly more negative than the measured ones.", "threshold_shift_of_all_cells_V": {"mean": -0.339, "standard_error": 0.064, "cells": 125, "mean_from_the_stack_with_no_layer": -0.081}, "r2SCAN": {"vacuum_step_hafnia_less_silica_eV": -0.6, "slab_gap_eV": 1.438, "highest_filled_state_shares": {"O": 0.96, "Si": 0.0, "Hf": 0.04, "U": 0.0, "La": 0.0}, "lowest_empty_state_shares": {"O": 0.14, "Si": 0.0, "Hf": 0.01, "U": 0.85, "La": 0.0}, "threshold_shift_V": 0.053, "largest_force_left_eV_per_angstrom": 0.114, "dopants": {"La": {"effective_coordination_number": 5.2, "oxygen_bond_angstrom": 2.442, "share_of_its_oxygens_on_Si": 0.55, "share_of_its_oxygens_on_Hf": 0.35}, "U": {"effective_coordination_number": 5.06, "oxygen_bond_angstrom": 2.065, "share_of_its_oxygens_on_Si": 0.2, "share_of_its_oxygens_on_Hf": 0.5}}, "Si_O_Si_bridges": 38, "oxygens_on_one_Si": 20, "O_O_bonds": 0}, "structure_from_the_learned_potentials": {"cell_angstrom": [10.5, 10.5, 30.0], "elements": "O O Si Si O O O O O Si O O O Si Si Si O O Si O Si O O Si O Si O Si O O O O O O O Si Si O Si O Si Si Si O O O Si Si O Si O O O O Si O O Si O O O O O O Si O O O O O Si O Hf O O O O Hf Hf Hf O O O O O Hf O Hf O Hf O O O O Hf Hf O O Hf O O O Hf Hf Hf O O O O Hf O O Hf O O Hf Hf O O O O O O O O Hf O Hf O O O O Hf O O O Hf Hf O Hf O O Hf O O U O O O O O U O U U O O La O O O La O La O O O O O La", "tags": "01011100010100111110101100111011011000000010000101000001101110110101001122121222111121212111222212121112122211222112112212211112111212212221121211111111111111111111111111", "positions_angstrom": [[4.548, 9.423, 6.218], [9.865, 3.531, 9.254], [1.286, 8.733, 8.827], [0.475, 2.435, 9.73], [4.841, 3.284, 10.33], [3.652, 0.99, 10.876], [8.358, 1.677, 8.388], [8.595, 7.397, 7.681], [8.01, 4.345, 7.493], [4.347, 6.568, 10.213], [7.079, 8.586, 5.728], [10.344, 1.217, 10.612], [4.397, 6.359, 8.605], [4.321, 5.8, 7.108], [4.237, 8.592, 14.452], [2.413, 8.11, 16.563], [8.604, 6.531, 10.105], [10.306, 9.944, 12.376], [8.685, 6.239, 13.879], [0.946, 1.65, 8.37], [9.365, 7.599, 9.149], [2.76, 8.645, 8.139], [5.871, 1.072, 9.592], [5.979, 3.524, 11.478], [8.089, 6.135, 5.502], [7.242, 4.876, 6.148], [5.068, 7.597, 13.46], [4.393, 1.86, 9.726], [8.893, 3.73, 20.784], [6.336, 0.711, 5.246], [2.862, 7.814, 15.002], [3.293, 5.46, 10.798], [6.229, 2.314, 7.285], [6.486, 2.203, 12.245], [3.278, 1.846, 18.18], [0.662, 1.818, 6.759], [0.393, 9.435, 6.152], [3.767, 2.085, 8.22], [6.037, 2.273, 5.688], [2.039, 2.406, 6.183], [8.977, 3.139, 7.957], [6.831, 1.205, 8.286], [10.36, 10.072, 10.778], [0.237, 0.528, 5.853], [6.647, 10.227, 7.665], [4.456, 2.57, 5.547], [3.451, 2.866, 6.802], [4.876, 2.022, 17.76], [1.895, 8.942, 5.71], [2.091, 4.605, 11.518], [9.952, 2.892, 6.674], [6.951, 3.549, 5.176], [3.434, 4.455, 7.084], [9.718, 8.455, 5.559], [8.378, 7.651, 6.094], [5.968, 6.532, 10.661], [1.589, 3.307, 10.55], [3.227, 8.516, 6.565], [9.292, 9.086, 9.936], [5.318, 4.585, 12.496], [8.504, 1.108, 14.312], [3.613, 6.975, 6.238], [3.243, 7.175, 17.645], [7.24, 4.244, 10.683], [6.135, 9.835, 6.167], [6.652, 3.837, 14.716], [0.512, 7.299, 9.003], [7.876, 2.426, 16.431], [0.296, 9.447, 7.765], [5.799, 5.492, 6.542], [7.41, 5.836, 10.928], [1.312, 9.581, 10.196], [1.425, 0.122, 23.294], [5.26, 8.876, 22.815], [6.491, 7.375, 21.029], [0.056, 0.125, 24.767], [3.753, 7.409, 20.595], [9.262, 1.871, 24.395], [1.424, 7.122, 23.293], [9.262, 8.87, 24.397], [8.839, 1.76, 18.983], [9.612, 5.106, 14.574], [2.812, 9.621, 17.052], [0.361, 0.005, 17.645], [5.305, 7.125, 24.773], [5.769, 5.731, 14.009], [8.117, 0.121, 24.823], [2.265, 6.835, 19.564], [2.537, 1.872, 23.011], [10.265, 8.871, 20.745], [9.184, 0.189, 20.977], [4.593, 5.613, 15.543], [0.057, 7.124, 24.768], [8.116, 3.622, 24.821], [4.009, 8.87, 24.398], [6.673, 7.122, 23.299], [1.072, 7.094, 21.206], [0.009, 5.377, 22.81], [4.893, 9.824, 17.52], [7.785, 1.872, 23.011], [5.834, 1.098, 18.707], [6.329, 5.969, 18.184], [7.66, 0.243, 19.44], [1.424, 3.622, 23.294], [5.127, 8.856, 20.74], [8.116, 7.121, 24.824], [5.305, 0.124, 24.772], [7.786, 5.373, 23.01], [0.995, 3.648, 21.167], [1.987, 0.123, 18.955], [7.787, 8.871, 23.011], [5.305, 3.624, 24.773], [4.009, 5.371, 24.399], [6.217, 8.871, 18.817], [6.48, 10.411, 21.111], [4.01, 1.87, 24.4], [4.534, 5.426, 17.501], [0.667, 5.452, 19.067], [0.01, 8.876, 22.811], [5.259, 5.376, 22.816], [9.066, 6.927, 20.56], [0.056, 3.623, 24.766], [2.864, 3.622, 24.821], [8.815, 8.981, 19.235], [1.004, 1.986, 19.234], [9.85, 8.664, 17.395], [3.202, 4.95, 19.054], [6.674, 0.121, 23.3], [0.507, 1.679, 15.459], [5.248, 3.551, 17.533], [0.875, 7.642, 16.493], [2.865, 0.121, 24.822], [10.145, 5.236, 20.836], [0.009, 1.876, 22.809], [2.538, 8.872, 23.007], [3.833, 9.847, 19.367], [9.261, 5.372, 24.396], [6.673, 3.622, 23.299], [5.258, 1.877, 22.815], [10.026, 2.072, 20.7], [7.462, 6.442, 14.963], [2.864, 7.121, 24.821], [7.504, 7.271, 19.272], [2.537, 5.372, 23.009], [5.082, 1.064, 16.426], [6.379, 1.867, 14.43], [2.309, 4.562, 16.587], [0.991, 8.519, 19.034], [1.01, 5.646, 12.102], [5.079, 8.793, 15.836], [4.431, 2.13, 14.062], [8.64, 9.565, 13.724], [8.218, 10.35, 17.289], [9.521, 1.329, 16.573], [1.619, 3.71, 18.188], [7.628, 9.267, 12.182], [9.607, 9.49, 15.417], [5.195, 9.593, 11.602], [10.3, 3.534, 17.302], [2.486, 3.819, 12.92], [8.782, 6.963, 17.601], [2.592, 1.475, 13.07], [6.302, 10.481, 14.027], [8.149, 4.77, 16.684], [1.282, 10.386, 20.884], [3.722, 9.832, 13.526], [3.962, 8.058, 10.641], [7.73, 5.944, 12.555], [9.537, 7.556, 13.621], [1.401, 5.622, 14.317]]}, "structure_after_r2SCAN": {"cell_angstrom": [10.5, 10.5, 30.0], "elements": "O O Si Si O O O O O Si O O O Si Si Si O O Si O Si O O Si O Si O Si O O O O O O O Si Si O Si O Si Si Si O O O Si Si O Si O O O O Si O O Si O O O O O O Si O O O O O Si O Hf O O O O Hf Hf Hf O O O O O Hf O Hf O Hf O O O O Hf Hf O O Hf O O O Hf Hf Hf O O O O Hf O O Hf O O Hf Hf O O O O O O O O Hf O Hf O O O O Hf O O O Hf Hf O Hf O O Hf O O U O O O O O U O U U O O La O O O La O La O O O O O La", "tags": "01011100010100111110101100111011011000000010000101000001101110110101001122121222111121212111222212121112122211222112112212211112111212212221121211111111111111111111111111", "positions_angstrom": [[4.548, 9.423, 6.218], [9.861, 3.538, 9.25], [1.286, 8.733, 8.827], [0.466, 2.44, 9.715], [4.821, 3.275, 10.278], [3.617, 0.983, 10.834], [8.358, 1.677, 8.388], [8.595, 7.397, 7.681], [8.01, 4.345, 7.493], [4.296, 6.574, 10.2], [7.079, 8.586, 5.728], [10.331, 1.229, 10.597], [4.397, 6.359, 8.605], [4.321, 5.8, 7.108], [4.08, 8.574, 14.29], [2.19, 8.093, 16.344], [8.586, 6.569, 10.094], [10.239, 9.983, 12.344], [8.559, 6.285, 13.79], [0.946, 1.65, 8.37], [9.367, 7.609, 9.135], [2.76, 8.645, 8.139], [5.862, 1.063, 9.586], [5.974, 3.558, 11.389], [8.089, 6.135, 5.502], [7.242, 4.876, 6.148], [4.955, 7.619, 13.307], [4.383, 1.849, 9.707], [8.618, 3.705, 20.526], [6.336, 0.711, 5.246], [2.678, 7.813, 14.791], [3.264, 5.44, 10.769], [6.229, 2.314, 7.285], [6.554, 2.275, 12.175], [3.029, 1.845, 18.02], [0.662, 1.818, 6.759], [0.393, 9.435, 6.152], [3.767, 2.085, 8.22], [6.037, 2.273, 5.688], [2.039, 2.406, 6.183], [8.977, 3.139, 7.957], [6.831, 1.205, 8.286], [10.334, 10.085, 10.739], [0.237, 0.528, 5.853], [6.647, 10.227, 7.665], [4.456, 2.57, 5.547], [3.451, 2.866, 6.802], [4.617, 2.006, 17.541], [1.895, 8.942, 5.71], [2.067, 4.592, 11.491], [9.952, 2.892, 6.674], [6.951, 3.549, 5.176], [3.434, 4.455, 7.084], [9.718, 8.455, 5.559], [8.378, 7.651, 6.094], [5.927, 6.624, 10.633], [1.591, 3.285, 10.533], [3.227, 8.516, 6.565], [9.288, 9.108, 9.885], [5.263, 4.611, 12.372], [8.438, 1.168, 14.157], [3.613, 6.975, 6.238], [2.999, 7.142, 17.426], [7.178, 4.3, 10.54], [6.135, 9.835, 6.167], [6.542, 3.936, 14.619], [0.512, 7.299, 9.003], [7.642, 2.389, 16.243], [0.296, 9.447, 7.765], [5.799, 5.492, 6.542], [7.355, 5.876, 10.854], [1.294, 9.588, 10.195], [1.134, 0.07, 23.044], [4.969, 8.824, 22.564], [6.207, 7.324, 20.77], [-0.234, 0.073, 24.516], [3.463, 7.399, 20.412], [8.972, 1.819, 24.144], [1.134, 7.07, 23.042], [8.972, 8.818, 24.146], [8.573, 1.723, 18.749], [9.48, 5.165, 14.5], [2.557, 9.602, 16.829], [0.111, -0.063, 17.476], [5.014, 7.072, 24.523], [5.651, 5.747, 13.891], [7.826, 0.069, 24.572], [2.015, 6.82, 19.356], [2.246, 1.82, 22.76], [9.974, 8.82, 20.514], [8.91, 0.144, 20.729], [4.325, 5.618, 15.307], [-0.233, 7.072, 24.517], [7.826, 3.57, 24.571], [3.719, 8.818, 24.148], [6.383, 7.07, 23.049], [0.777, 7.036, 20.959], [-0.281, 5.325, 22.559], [4.643, 9.821, 17.319], [7.494, 1.82, 22.76], [5.59, 1.074, 18.465], [6.067, 5.946, 17.913], [7.395, 0.189, 19.2], [1.134, 3.57, 23.043], [4.864, 8.817, 20.513], [7.826, 7.069, 24.573], [5.015, 0.071, 24.521], [7.495, 5.321, 22.76], [0.735, 3.613, 20.82], [1.73, 0.054, 18.762], [7.497, 8.819, 22.76], [5.015, 3.571, 24.523], [3.718, 5.319, 24.149], [5.968, 8.851, 18.575], [6.212, 10.367, 20.859], [3.719, 1.818, 24.15], [4.262, 5.372, 17.258], [0.419, 5.425, 18.831], [-0.28, 8.824, 22.56], [4.968, 5.324, 22.565], [8.773, 6.892, 20.333], [-0.234, 3.571, 24.515], [2.574, 3.57, 24.571], [8.545, 8.933, 18.999], [0.719, 1.888, 19.004], [9.62, 8.606, 17.18], [2.968, 4.939, 18.902], [6.384, 0.069, 23.049], [0.388, 1.62, 15.344], [5.008, 3.524, 17.306], [0.665, 7.595, 16.259], [2.574, 0.069, 24.571], [9.853, 5.227, 20.598], [-0.281, 1.824, 22.558], [2.248, 8.82, 22.756], [3.581, 9.81, 19.148], [8.97, 5.319, 24.145], [6.383, 3.57, 23.049], [4.968, 1.825, 22.565], [9.727, 2.033, 20.466], [7.319, 6.529, 14.841], [2.573, 7.069, 24.57], [7.216, 7.242, 19.026], [2.246, 5.32, 22.758], [4.777, 1.051, 16.203], [6.33, 1.903, 14.323], [2.179, 4.417, 16.495], [0.732, 8.468, 18.808], [0.968, 5.621, 12.054], [4.888, 8.757, 15.683], [4.446, 2.124, 13.84], [8.506, 9.607, 13.57], [8.007, 10.313, 17.036], [9.363, 1.325, 16.428], [1.412, 3.662, 18.147], [7.581, 9.334, 11.971], [9.491, 9.505, 15.241], [5.128, 9.57, 11.503], [10.128, 3.485, 17.14], [2.431, 3.799, 12.894], [8.577, 6.903, 17.428], [2.47, 1.456, 12.982], [6.29, 10.459, 13.903], [7.967, 4.755, 16.529], [1.016, 10.32, 20.668], [3.616, 9.85, 13.401], [3.84, 8.048, 10.595], [7.641, 5.906, 12.478], [9.37, 7.61, 13.459], [1.308, 5.586, 14.274]]}, "run_times": ["melt and quench of 2 cells with the learned potential PET-MAD, 64 runs (170 atoms): 2,102 to 7,234 s each on 4 vCPUs (AMD EPYC, Intel Xeon).", "r²SCAN relaxation, 128 runs (170 atoms): 391 to 4,549 s each on 16 vCPUs (AMD EPYC, Intel Xeon).", "HSE06 single point, 4 runs (170 atoms): 601 to 2,364 s each on 16 vCPUs (AMD EPYC, Intel Xeon)."]}